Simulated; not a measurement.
{"formula": "C18H28CoN6O12", "space_group": "P-1", "property": "Bader charges", "method": {"name": "r²SCAN+rVV10, with Bader's analysis of the density", "program": "our DFT code", "known_error": "In our tests on over 100 crystals, our DFT code's and VASP's mean charges of an element differed by 0.01 e in the median, and by about 0.3 e at most, in perchlorates, where our DFT code's match a calculation with all the electrons."}, "notes": ["Sites are numbered by element in the order of the structure's list, and are given only where an element's atoms differ by 0.05 e or more.", "A Bader charge is not an oxidation state: in a salt it's usually smaller, and in an alloy it also counts how the atoms share the space.", "Our own script averages the atoms' charges, and gives any maximum of the density on a bond between two like atoms of a non-metal or metalloid to those atoms.", "The remaining notes are on the crystal's structure and ground state.", "Without a U, the gap in r²SCAN+rVV10 of a compound with moments on an open d shell can be several times too narrow.", "r²SCAN+rVV10 can choose the wrong magnetic order, or give one to a crystal that really has none."], "caution": "The crystal's structure or ground state is in some doubt; see the notes after the results.", "values": {"mean_charges_e": {"N": -1.32, "H": 0.22, "Co": 1.42, "C": 0.85, "O": -1.25}, "charges_of_unlike_sites_e": {"N1": -1.31, "N2": -1.36, "N3": -1.3, "H1": 0.09, "H2": 0.09, "H3": 0.04, "H4": 0.06, "H5": 0.05, "H6": 0.04, "H7": 0.57, "H8": 0.63, "H9": 0.05, "H10": 0.64, "H11": 0.65, "H12": 0.04, "H13": 0.05, "H14": 0.12, "C1": 0.0, "C2": 1.1, "C3": 0.33, "C4": 0.47, "C5": 1.76, "C6": 0.42, "C7": 1.49, "C8": 1.71, "C9": 0.35}, "mean_basin_volumes_Å3": {"N": 12.4, "H": 5.2, "Co": 9.4, "C": 7.5, "O": 16.8}}, "structure": {"cell": {"a": 7.007, "b": 9.211, "c": 10.524, "alpha": 66.52, "beta": 85.45, "gamma": 67.75}, "sites": [["N", "2i", 0.0935, 0.739, 0.0578], ["N", "2i", 0.1768, 0.4622, 0.1254], ["N", "2i", 0.3465, 0.8835, 0.4177], ["H", "2i", 0.0286, 0.9475, 0.4023], ["H", "2i", 0.1126, 0.2803, 0.7219], ["H", "2i", 0.1038, 0.5364, 0.3765], ["H", "2i", 0.1037, 0.4898, 0.6841], ["H", "2i", 0.1689, 0.7543, 0.5447], ["H", "2i", 0.18, 0.7638, 0.3707], ["H", "2i", 0.184, 0.3372, 0.1893], ["H", "2i", 0.2983, 0.0699, 0.0694], ["H", "2i", 0.3328, 0.1994, 0.5578], ["H", "2i", 0.3992, 0.8838, 0.0753], ["H", "2i", 0.3795, 0.6129, 0.7744], ["H", "2i", 0.4258, 0.3369, 0.5916], ["H", "2i", 0.4435, 0.3278, 0.4247], ["H", "2i", 0.4755, 0.0629, 0.3353], ["Co", "1a", 0, 0, 0], ["C", "2i", 0.0132, 0.4096, 0.7099], ["C", "2i", 0.0846, 0.5981, 0.1591], ["C", "2i", 0.17, 0.8338, 0.4355], ["C", "2i", 0.1946, 0.691, 0.9564], ["C", "2i", 0.2328, 0.8222, 0.8328], ["C", "2i", 0.2483, 0.5171, 0.9969], ["C", "2i", 0.3281, 0.0445, 0.3469], ["C", "2i", 0.3575, 0.4043, 0.9266], ["C", "2i", 0.452, 0.2532, 0.5363], ["O", "2i", 0.1661, 0.9712, 0.8286], ["O", "2i", 0.1606, 0.1672, 0.2968], ["O", "2i", 0.2752, 0.9642, 0.0965], ["O", "2i", 0.3335, 0.7772, 0.7399], ["O", "2i", 0.3909, 0.2494, 0.9818], ["O", "2i", 0.4178, 0.4738, 0.805]], "relaxed_in": "r²SCAN+rVV10", "starting_structure": "a measured one from the Crystallography Open Database"}, "ground_state": {"method": "r²SCAN+rVV10", "program": "our DFT code", "energy_above_hull_meV_per_atom": 138, "magnetic_order": "ferromagnetic", "kind_of_order_is_decided_in_this_method": false}, "notes_on_the_results": {"notes": ["The remaining notes are on the crystal's structure and ground state.", "Its volume ends 5% smaller than in the measured structure from which it began. The calculation leaves out thermal and zero-point expansion.", "The magnetic order is undecided, since the lowest states are too close to rank with confidence. The spins lie 7.0 Å or more apart and hardly couple, so they would be paramagnetic at all but the lowest temperatures."]}, "run_times": {"this_property": ["Our DFT code, r²SCAN+rVV10 single point with Bader charges (65 atoms, 72 k-points, spin-polarised): 3.1 min on 16 vCPUs (Intel Xeon)."]}}